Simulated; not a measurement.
{"material": "amorphous SiO₂/largely crystalline HfO₂ with an oxide layer of 50% C and 50% Ta", "family": "dipole layers between amorphous silica and largely crystalline hafnia", "design": {"dopant": "Ta", "codopant": "C", "share": 50}, "added_cations_1e14_per_cm2": {"C": 3.63, "Ta": 3.63}, "method": "Learned potentials made this structure. NEP89 quenched the two films, and PET-MAD relaxed them, and then, with every mass set to 25 u, melted the middle of the stack at 5000 K, held it at 3200 K for 4.5 ps, cooled it to 1400 K in 9 ps and then to 100 K, and relaxed it. r²SCAN at 500 eV (PAW, Γ point, dipole correction) then relaxed it for up to 12 steps, towards 0.12 eV/Å. Atoms tagged 0 stayed where the potentials put them, and those tagged 2 moved as one body. The undoped stacks' and crystalline oxides' values were calculated beforehand in the DFT code, with the same PAW files. A threshold shift is the vacuum step of a blank, which is the same stack with a layer of HfO₂, less this stack's. In trials with C alone, no chain of bonds joined the silica to the hafnia in 12 of 16 cells. The shift of such a cell is that of two separate faces with the oxide between them, and not of a bonded gate stack. About half of the carbon was free CO₂.", "check_against_measurements": "This method missed its check: for six elements, differences between mean shifts were 0.32 V off, where 0.25 was allowed and predicting no change gives 0.44. That supports a large change's direction, and not its size. The other quantities are unchecked.", "limits": "There is no silicon channel, gate metal or fixed charge, and the layer was put at the interface by hand. The potentials have no explicit long-range electrostatics. PET-MAD's energies favour large dipoles more than r²SCAN's do, so it probably exaggerates differences between layers. The slab's free faces can set its gap. The melt's height is fixed by an assumed volume for each oxide, which the added thickness mostly repeats.", "note": "This is one small glass. Its step scatters from glass to glass by 0.6 to 1.2 V, depending on the layer, so only the mean of many is a prediction. A state's shares are as the DFT code divides it among the atoms, and another division would give other shares.", "zero_of_the_shifts": "The blank only adds HfO₂ to HfO₂, which should shift nothing, yet its vacuum step lies 0.26 ± 0.05 V from that of the stack with no layer, for an unknown cause. So the zero of these shifts is unsure by about that much, and those from the blank were mostly more negative than the measured ones.", "threshold_shift_of_all_cells_V": {"mean": -0.28, "standard_error": 0.088, "cells": 122, "mean_from_the_stack_with_no_layer": -0.017}, "r2SCAN": {"vacuum_step_hafnia_less_silica_eV": -1.083, "slab_gap_eV": 4.289, "highest_filled_state_shares": {"Si": 0.0, "O": 0.95, "Hf": 0.05, "C": 0.0, "Ta": 0.0}, "lowest_empty_state_shares": {"Si": 0.01, "O": 0.35, "Hf": 0.07, "C": 0.04, "Ta": 0.54}, "threshold_shift_V": -0.183, "largest_force_left_eV_per_angstrom": 0.072, "dopants": {"C": {"effective_coordination_number": 2.21, "oxygen_bond_angstrom": 1.188, "share_of_its_oxygens_on_Si": 0.0, "share_of_its_oxygens_on_Hf": 0.33}, "Ta": {"effective_coordination_number": 4.42, "oxygen_bond_angstrom": 1.909, "share_of_its_oxygens_on_Si": 0.06, "share_of_its_oxygens_on_Hf": 0.78}}, "Si_O_Si_bridges": 47, "oxygens_on_one_Si": 2, "O_O_bonds": 0}, "structure_from_the_learned_potentials": {"cell_angstrom": [10.5, 10.5, 30.0], "elements": "Si O Si O O O O O O Si O O Si O O O Si O O O Si O O O Si O O O O O Si O Si Si Si Si Si Si O O O O O Si Si O O O Si O O Si O Si Si O O Si O Si O O O O Si O O O O O Si O O O O Hf O O O O Hf O O Hf O Hf Hf O O O O O Hf O Hf O Hf O Hf Hf Hf O Hf O Hf O Hf O Hf O O Hf O O Hf O Hf O O O O O O Hf Hf Hf Hf O O O O Hf O O O O O O O O O Hf O O C C O O O Ta O C O O O Ta Ta O O O C O O O O O O O Ta O", "tags": "11010110011110111000000011111010111100011100100100101001100110111001000112222112122212121111211211121212221122211211221112111221122222221111221211111111111111111111111111", "positions_angstrom": [[9.274, 4.674, 12.901], [10.446, 0.71, 11.616], [9.562, 9.841, 6.485], [10.158, 8.49, 11.894], [8.583, 8.67, 5.877], [0.006, 3.902, 12.116], [2.038, 2.073, 11.972], [3.155, 3.699, 8.04], [9.185, 4.072, 5.78], [3.724, 5.731, 11.424], [1.954, 0.298, 9.892], [9.444, 9.771, 9.788], [7.639, 7.288, 9.569], [2.905, 9.26, 7.772], [3.782, 8.935, 10.142], [6.33, 3.285, 10.235], [2.444, 9.336, 9.327], [1.441, 1.63, 7.475], [7.373, 2.01, 5.959], [2.531, 6.176, 7.49], [7.741, 3.559, 6.411], [5.068, 5.57, 7.77], [2.299, 7.861, 5.549], [6.284, 1.317, 8.231], [1.605, 0.584, 11.476], [1.314, 3.241, 9.811], [9.266, 7.204, 9.72], [5.237, 5.166, 11.764], [7.743, 0.01, 11.744], [8.574, 0.166, 7.502], [6.854, 9.157, 11.98], [7.752, 3.458, 8.067], [3.775, 8.851, 11.764], [7.176, 2.406, 9.164], [6.651, 4.666, 11.064], [9.023, 0.464, 10.807], [7.122, 0.737, 6.974], [2.515, 6.272, 5.872], [0.587, 4.054, 7.495], [2.54, 9.894, 12.225], [6.078, 4.811, 15.024], [3.558, 5.785, 9.825], [2.121, 0.061, 5.571], [1.067, 1.28, 5.906], [9.292, 7.782, 13.072], [4.037, 5.784, 5.395], [10.129, 0.573, 5.572], [1.214, 8.318, 9.716], [3.575, 5.255, 8.324], [0.416, 9.106, 6.996], [7.81, 4.315, 12.185], [7.108, 8.424, 6.576], [9.362, 6.253, 12.603], [5.492, 5.781, 6.209], [1.964, 9.177, 6.446], [6.937, 8.269, 10.642], [5.257, 9.323, 12.319], [1.657, 3.068, 8.212], [7.347, 8.009, 8.135], [1.446, 3.508, 11.428], [7.113, 5.799, 9.971], [6.373, 9.893, 6.416], [3.553, 7.236, 12.084], [2.532, 4.678, 11.847], [10.194, 8.412, 10.26], [0.985, 2.749, 5.197], [1.237, 5.369, 5.324], [8.437, 1.722, 9.96], [6.233, 7.219, 5.943], [6.572, 4.59, 5.883], [0.334, 4.105, 5.895], [3.758, 3.043, 14.124], [0.411, 4.334, 20.807], [2.334, 8.154, 22.982], [0.571, 3.221, 24.797], [4.083, 7.04, 23.269], [5.829, 5.634, 22.783], [7.4, 9.043, 17.674], [4.524, 1.324, 16.639], [7.587, 0.414, 24.734], [5.995, 0.287, 20.701], [4.079, 3.225, 24.795], [0.578, 0.412, 24.74], [4.077, 1.789, 23.271], [5.889, 6.597, 19.065], [0.583, 7.038, 23.275], [9.243, 5.536, 20.5], [7.575, 3.223, 24.793], [5.472, 8.925, 20.063], [7.571, 6.824, 21.167], [7.669, 4.411, 20.345], [9.899, 4.615, 18.399], [9.325, 4.373, 24.37], [7.564, 1.509, 21.219], [4.232, 2.553, 18.395], [2.321, 0.377, 22.785], [9.333, 0.465, 20.679], [0.487, 9.633, 20.995], [5.903, 5.264, 20.594], [2.325, 4.372, 24.37], [0.613, 8.336, 19.511], [5.827, 2.905, 22.975], [8.079, 8.665, 15.745], [4.076, 5.664, 24.737], [0.573, 1.787, 23.268], [4.089, 8.472, 24.797], [7.341, 8.026, 19.436], [9.256, 1.916, 19.227], [5.828, 4.374, 24.364], [7.583, 8.473, 24.795], [5.834, 8.157, 22.974], [4.081, 7.816, 18.973], [2.39, 1.747, 19.101], [9.326, 5.633, 22.79], [2.13, 5.574, 20.673], [4.715, 3.856, 19.893], [9.336, 9.625, 24.366], [9.336, 8.155, 22.982], [4.109, 1.129, 21.164], [0.654, 6.91, 21.112], [7.841, 9.635, 20.511], [0.588, 8.47, 24.803], [2.6, 9.208, 19.606], [2.283, 0.4, 20.648], [0.571, 2.96, 19.253], [7.578, 1.789, 23.264], [5.836, 9.622, 24.365], [3.509, 3.822, 16.968], [3.961, 6.552, 20.961], [5.83, 0.38, 22.783], [7.574, 5.666, 24.742], [7.583, 7.04, 23.27], [4.08, 0.414, 24.739], [2.324, 2.901, 22.985], [9.332, 0.38, 22.779], [2.319, 5.629, 22.787], [6.523, 9.897, 15.417], [3.833, 6.62, 17.256], [2.177, 4.339, 19.008], [10.051, 10.065, 18.721], [0.577, 5.662, 24.747], [2.334, 9.623, 24.371], [2.055, 6.796, 18.988], [9.325, 2.907, 22.977], [7.249, 2.846, 17.178], [1.51, 8.977, 16.132], [0.324, 2.088, 17.218], [0.63, 1.684, 21.037], [8.2, 3.537, 16.677], [2.538, 5.337, 17.355], [6.206, 3.327, 17.613], [3.479, 4.122, 14.398], [7.691, 8.334, 13.144], [9.685, 8.059, 14.58], [0.921, 5.492, 16.351], [5.687, 10.482, 17.023], [9.465, 0.907, 17.479], [1.079, 8.499, 17.109], [7.491, 1.521, 17.143], [6.223, 7.105, 15.277], [6.145, 5.948, 15.162], [9.382, 4.516, 14.531], [5.586, 0.975, 18.877], [9.302, 10.231, 16.039], [9.319, 7.277, 19.294], [4.532, 9.132, 17.515], [8.621, 6.577, 16.532], [3.2, 5.229, 14.657], [9.54, 5.031, 16.479], [1.955, 9.434, 15.182]]}, "structure_after_r2SCAN": {"cell_angstrom": [10.5, 10.5, 30.0], "elements": "Si O Si O O O O O O Si O O Si O O O Si O O O Si O O O Si O O O O O Si O Si Si Si Si Si Si O O O O O Si Si O O O Si O O Si O Si Si O O Si O Si O O O O Si O O O O O Si O O O O Hf O O O O Hf O O Hf O Hf Hf O O O O O Hf O Hf O Hf O Hf Hf Hf O Hf O Hf O Hf O Hf O O Hf O O Hf O Hf O O O O O O Hf Hf Hf Hf O O O O Hf O O O O O O O O O Hf O O C C O O O Ta O C O O O Ta Ta O O O C O O O O O O O Ta O", "tags": "11010110011110111000000011111010111100011100100100101001100110111001000112222112122212121111211211121212221122211211221112111221122222221111221211111111111111111111111111", "positions_angstrom": [[9.231, 4.508, 12.726], [10.452, 0.622, 11.61], [9.562, 9.841, 6.485], [10.209, 8.362, 11.815], [8.583, 8.67, 5.877], [-0.015, 3.744, 12.007], [2.051, 1.991, 11.957], [3.155, 3.699, 8.04], [9.185, 4.072, 5.78], [3.696, 5.675, 11.416], [1.952, 0.222, 9.895], [9.449, 9.711, 9.766], [7.641, 7.232, 9.533], [2.905, 9.26, 7.772], [3.787, 8.85, 10.143], [6.25, 3.246, 10.164], [2.457, 9.274, 9.325], [1.441, 1.63, 7.475], [7.373, 2.01, 5.959], [2.531, 6.176, 7.49], [7.741, 3.559, 6.411], [5.068, 5.57, 7.77], [2.299, 7.861, 5.549], [6.284, 1.317, 8.231], [1.612, 0.501, 11.476], [1.318, 3.162, 9.792], [9.27, 7.136, 9.636], [5.215, 5.118, 11.733], [7.782, -0.096, 11.771], [8.574, 0.166, 7.502], [6.885, 9.055, 11.986], [7.752, 3.458, 8.067], [3.787, 8.768, 11.766], [7.175, 2.384, 9.154], [6.596, 4.614, 10.986], [9.027, 0.393, 10.803], [7.122, 0.737, 6.974], [2.515, 6.272, 5.872], [0.587, 4.054, 7.495], [2.562, 9.822, 12.212], [6.099, 4.609, 14.902], [3.542, 5.779, 9.822], [2.121, 0.061, 5.571], [1.067, 1.28, 5.906], [9.373, 7.575, 12.95], [4.037, 5.784, 5.395], [10.129, 0.573, 5.572], [1.224, 8.241, 9.643], [3.575, 5.255, 8.324], [0.416, 9.106, 6.996], [7.763, 4.192, 12.051], [7.108, 8.424, 6.576], [9.379, 6.078, 12.403], [5.492, 5.781, 6.209], [1.964, 9.177, 6.446], [6.976, 8.197, 10.636], [5.287, 9.198, 12.309], [1.657, 3.068, 8.212], [7.347, 8.009, 8.135], [1.456, 3.41, 11.394], [7.081, 5.751, 9.912], [6.373, 9.893, 6.416], [3.523, 7.164, 12.098], [2.52, 4.595, 11.801], [10.206, 8.334, 10.181], [0.985, 2.749, 5.197], [1.237, 5.369, 5.324], [8.399, 1.662, 9.982], [6.233, 7.219, 5.943], [6.572, 4.59, 5.883], [0.334, 4.105, 5.895], [4.079, 2.788, 13.848], [0.356, 3.965, 20.474], [2.252, 7.749, 22.591], [0.489, 2.816, 24.406], [4.001, 6.636, 22.878], [5.747, 5.229, 22.392], [7.323, 8.766, 17.324], [4.407, 0.966, 16.274], [7.506, 0.009, 24.343], [5.919, -0.101, 20.32], [3.997, 2.82, 24.404], [0.496, 0.007, 24.349], [3.995, 1.385, 22.88], [5.828, 6.231, 18.662], [0.501, 6.633, 22.884], [9.173, 5.162, 20.121], [7.493, 2.818, 24.402], [5.404, 8.544, 19.674], [7.49, 6.457, 20.77], [7.59, 4.047, 19.977], [9.804, 4.314, 18.133], [9.244, 3.968, 23.979], [7.479, 1.127, 20.823], [4.142, 2.184, 18.031], [2.24, -0.028, 22.394], [9.244, 0.101, 20.282], [0.398, 9.262, 20.591], [5.83, 4.908, 20.204], [2.243, 3.968, 23.979], [0.538, 7.973, 19.12], [5.745, 2.5, 22.584], [8.041, 8.414, 15.442], [3.994, 5.259, 24.346], [0.491, 1.382, 22.877], [4.008, 8.068, 24.406], [7.278, 7.654, 19.045], [9.179, 1.597, 18.866], [5.746, 3.969, 23.973], [7.501, 8.068, 24.404], [5.752, 7.752, 22.583], [4.018, 7.452, 18.575], [2.315, 1.388, 18.752], [9.244, 5.228, 22.398], [2.062, 5.215, 20.289], [4.632, 3.508, 19.506], [9.254, 9.221, 23.975], [9.255, 7.75, 22.591], [4.03, 0.747, 20.779], [0.586, 6.544, 20.718], [7.766, 9.266, 20.111], [0.506, 8.065, 24.412], [2.531, 8.835, 19.219], [2.208, 0.016, 20.263], [0.518, 2.596, 18.934], [7.497, 1.384, 22.873], [5.754, 9.218, 23.974], [3.382, 3.421, 16.609], [3.892, 6.183, 20.578], [5.749, -0.024, 22.392], [7.492, 5.261, 24.351], [7.501, 6.635, 22.878], [3.998, 0.009, 24.348], [2.242, 2.496, 22.594], [9.25, -0.025, 22.388], [2.238, 5.224, 22.396], [6.475, 9.626, 15.06], [3.788, 6.218, 16.878], [2.091, 3.978, 18.639], [9.99, 9.761, 18.306], [0.495, 5.257, 24.356], [2.253, 9.218, 23.98], [1.99, 6.425, 18.588], [9.243, 2.503, 22.586], [7.167, 2.479, 16.853], [1.434, 8.588, 15.8], [0.288, 1.818, 16.882], [0.552, 1.299, 20.662], [8.182, 3.146, 16.437], [2.456, 4.977, 16.984], [6.109, 2.976, 17.232], [3.653, 3.808, 14.16], [7.771, 8.169, 13.093], [9.772, 7.734, 14.465], [0.803, 5.172, 16.043], [5.597, 10.149, 16.659], [9.408, 0.647, 17.1], [0.959, 8.102, 16.754], [7.379, 1.158, 16.801], [6.083, 6.925, 15.036], [6.084, 5.757, 14.991], [9.269, 4.272, 14.326], [5.486, 0.605, 18.507], [9.226, 10.014, 15.632], [9.25, 6.935, 18.923], [4.463, 8.757, 17.111], [8.47, 6.276, 16.282], [3.227, 4.872, 14.427], [9.424, 4.75, 16.238], [1.939, 9.065, 14.887]]}, "run_times": ["melt and quench of 2 cells with the learned potential PET-MAD, 64 runs (170 atoms): 2,721 to 7,234 s each on 4 vCPUs (AMD EPYC, Intel Xeon).", "r²SCAN relaxation, 125 runs (170 atoms): 143 to 1,451 s each on 16 vCPUs (AMD EPYC, Intel Xeon).", "HSE06 single point, 4 runs (170 atoms): 526 to 774 s each on 16 vCPUs (AMD EPYC, Intel Xeon)."]}